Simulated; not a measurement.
{"formula": "Cs3PtO2", "space_group": "Pnnm", "property": "band gap", "method": {"name": "HSE06, without phonons or spin–orbit coupling", "program": "dft", "known_error": "In our one test on a magnet of a 4d or 5d metal HSE06's gap was about 2 eV wider than the measured one, and in 44 magnetic insulators of 3d metals it missed by 0.7 eV on average."}, "notes": ["Whether the gap is direct is judged in the zone of the magnetic cell, which is twice as large as the crystal's primitive cell and folds its bands.", "Spin–orbit coupling, which is left out, may change this gap.", "The remaining notes are on the crystal's structure and ground state.", "The magnetic orders were compared without spin–orbit coupling, which is strong on Pt, and can change which is lowest.", "r²SCAN+rVV10 can choose the wrong magnetic order, or give one to a crystal that really has none."], "caution": "Some of these results are doubtful; see the notes after them.", "values": {"band_gap_eV": 1.54, "gap_type": "indirect", "least_direct_gap_eV": 1.64, "band_gap_with_spin_orbit_eV": null, "sizes_of_the_largest_moments_within_atomic_spheres_μB": {"Pt": 0.43, "O": 0.21}}, "structure": {"cell": {"a": 6.224, "b": 11.477, "c": 4.733}, "sites": [["Cs", "2a", 0, 0, 0], ["Cs", "4g", 0.4173, 0.2291, 0], ["Pt", "2c", 0, 0.5, 0], ["O", "4g", 0.2373, 0.609, 0]], "relaxed_in": "r²SCAN+rVV10", "starting_structure": "a calculated one from the Open Quantum Materials Database"}, "ground_state": {"method": "r²SCAN+rVV10", "program": "dft", "energy_above_hull_meV_per_atom": 0, "band_gap_eV": 0.25, "band_gap_with_spin_orbit_eV": 0.25, "magnetic_order": "antiferromagnetic", "kind_of_order_is_decided_in_this_method": false}, "notes_on_the_results": {"notes": ["HSE06 can hold up moments and open a false gap in a compound of a 4d or 5d metal that is really a metal, as many ruthenates and molybdates are.", "HSE06 with spin–orbit coupling isn't set up here for magnets. The change that the coupling makes in r²SCAN+rVV10 would leave a gap of 1.54 eV, but what it does to this partly filled shell there needn't hold in HSE06.", "The remaining notes are on the crystal's structure and ground state.", "The magnetic order is undecided, since the lowest states are too close to rank with confidence.", "The gap depends on the order: in r²SCAN+rVV10 and on the same k-points, another state, with a net moment of 1.0 μB per formula unit, has a gap that is 0.15 eV narrower."]}, "run_times": {"this_property": ["HSE06 single point with band energies, 2 runs (24 atoms, 16 k-points, spin-polarised): 60 s (bands at 5 k-points) and 79 s (bands at 6 k-points) on 32 vCPUs (AMD EPYC)."]}}